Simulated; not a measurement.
{"formula": "C12H14Br2I4N2Pb", "space_group": "P2_1/c", "property": "electric field gradients and quadrupole couplings", "method": {"name": "r²SCAN+rVV10", "program": "dft", "known_error": "In our tests on 74 crystals, 83 quadrupole couplings of various elements lay typically 10% from the measured ones, and within 25% four times in five, though small ones can be far off."}, "notes": ["The gradients are for atoms at rest. Vzz is the tensor's principal value of largest size. A coupling is the size of eQVzz/h, for the isotope's tabulated quadrupole moment Q (Stone, IAEA, INDC(NDS)-0833, 2021). A site's number counts its element's sites in the structure's order.", "Spin–orbit coupling is left out, which can move the gradients at and beside Pb and I. In our tests it moved some heavy elements' by next to nothing, and Bi's in Bi₂Se₃ by over half.", "We haven't compared a gradient at Pb with measurement, so the known error doesn't cover it.", "Our tests had no ²H, and no ¹⁴N in a molecule. Where water or a CH₃, NH₃ or NH₄ group turns, a measured coupling is an average, and can be far smaller.", "The remaining notes are on the crystal's structure and ground state.", "Without spin–orbit coupling, the gap in r²SCAN+rVV10 of a halide of Tl or Pb is typically about 10% too narrow.", "With spin–orbit coupling a gap in r²SCAN+rVV10 is usually too narrow, so it needn't be nearer the real one than the gap without."], "caution": "Some of these results are doubtful; see the notes after them.", "structure": {"cell": {"a": 15.439, "b": 8.04, "c": 9.081, "beta": 99.83}, "sites": [["N", "4e", 0.1817, 0.0046, 0.4656], ["H", "4e", 0.1324, 0.5625, 0.0023], ["H", "4e", 0.1698, 0.1297, 0.4839], ["H", "4e", 0.1775, 0.5103, 0.8516], ["H", "4e", 0.2361, 0.0347, 0.7585], ["H", "4e", 0.3164, 0.6203, 0.8493], ["H", "4e", 0.386, 0.5174, 0.3957], ["H", "4e", 0.4669, 0.6745, 0.9873], ["Pb", "2a", 0, 0, 0], ["C", "4e", 0.2689, 0.5395, 0.0467], ["C", "4e", 0.2865, 0.5119, 0.1995], ["C", "4e", 0.3317, 0.5997, 0.9689], ["C", "4e", 0.3706, 0.5415, 0.2768], ["C", "4e", 0.4161, 0.6297, 0.046], ["C", "4e", 0.4345, 0.5979, 0.1982], ["I", "4e", 0.0394, 0.6712, 0.1977], ["I", "4e", 0.2052, 0.0758, 0.0805], ["Br", "4e", 0.4477, 0.1231, 0.2011]], "relaxed_in": "r²SCAN+rVV10", "starting_structure": "a measured one from the Crystallography Open Database"}, "values": {"sites": {"N": {"Vzz_1e21_V_per_m2": 1.74, "asymmetry": 0.24, "isotope": "14N", "quadrupole_coupling_size_MHz": 0.861, "highest_NQR_line_MHz": 0.698}, "H1": {"Vzz_1e21_V_per_m2": 2.87, "asymmetry": 0.03, "isotope": "2H", "quadrupole_coupling_size_MHz": 0.198, "highest_NQR_line_MHz": 0.15}, "H2": {"Vzz_1e21_V_per_m2": 2.64, "asymmetry": 0.02, "isotope": "2H", "quadrupole_coupling_size_MHz": 0.183, "highest_NQR_line_MHz": 0.138}, "H3": {"Vzz_1e21_V_per_m2": 2.86, "asymmetry": 0.05, "isotope": "2H", "quadrupole_coupling_size_MHz": 0.198, "highest_NQR_line_MHz": 0.151}, "H4": {"Vzz_1e21_V_per_m2": 2.8, "asymmetry": 0.08, "isotope": "2H", "quadrupole_coupling_size_MHz": 0.194, "highest_NQR_line_MHz": 0.149}, "H5": {"Vzz_1e21_V_per_m2": 2.81, "asymmetry": 0.08, "isotope": "2H", "quadrupole_coupling_size_MHz": 0.194, "highest_NQR_line_MHz": 0.15}, "H6": {"Vzz_1e21_V_per_m2": 2.84, "asymmetry": 0.06, "isotope": "2H", "quadrupole_coupling_size_MHz": 0.197, "highest_NQR_line_MHz": 0.151}, "H7": {"Vzz_1e21_V_per_m2": 2.83, "asymmetry": 0.07, "isotope": "2H", "quadrupole_coupling_size_MHz": 0.196, "highest_NQR_line_MHz": 0.15}, "Pb": {"Vzz_1e21_V_per_m2": -11.4, "asymmetry": 0.74}, "C1": {"Vzz_1e21_V_per_m2": -3.16, "asymmetry": 0.86}, "C2": {"Vzz_1e21_V_per_m2": 2.86, "asymmetry": 0.17}, "C3": {"Vzz_1e21_V_per_m2": 2.81, "asymmetry": 0.14}, "C4": {"Vzz_1e21_V_per_m2": 2.66, "asymmetry": 0.23}, "C5": {"Vzz_1e21_V_per_m2": 2.63, "asymmetry": 0.21}, "C6": {"Vzz_1e21_V_per_m2": -3.44, "asymmetry": 0.52}, "I1": {"Vzz_1e21_V_per_m2": 26.7, "asymmetry": 0.4, "isotope": "127I", "quadrupole_coupling_size_MHz": 444, "highest_NQR_line_MHz": 129}, "I2": {"Vzz_1e21_V_per_m2": 14.5, "asymmetry": 0.72, "isotope": "127I", "quadrupole_coupling_size_MHz": 241, "highest_NQR_line_MHz": 66.7}, "Br": {"Vzz_1e21_V_per_m2": 74.5, "asymmetry": 0.1, "Vzz_axis": "towards a neighbouring C", "isotope": "79Br", "quadrupole_coupling_size_MHz": 556, "highest_NQR_line_MHz": 279}}}, "ground_state": {"method": "r²SCAN+rVV10", "program": "dft", "energy_above_hull_meV_per_atom": 166, "magnetic_order": "none"}, "notes_on_the_results": {"notes": ["Among the atoms of Br, Vzz lies along 2 different directions.", "By Löwdin's projections, Br's p orbital along the axis of Vzz holds 1.20 electrons, and the two across it 1.94 each on average. These counts move charge from anions to cations, so they compare only between sites with like neighbours, and to about 0.03 electron. In our tests such counts followed large changes of a gradient, but not always those of about 10%.", "Where the asymmetry is near 1, Vzz's sign and axis say little.", "The remaining notes are on the crystal's structure and ground state.", "The ground state's band edges weren't searched for again with spin–orbit coupling, so its gap with that may be too wide."]}, "run_times": {"this_property": ["r²SCAN+rVV10 single point with electric field gradients (70 atoms, 36 k-points): 39 s on 16 vCPUs (AMD EPYC).", "r²SCAN+rVV10 single point (70 atoms, 36 k-points): 56 s on 16 vCPUs (AMD EPYC).", "Together these used 25 vCPU-minutes."]}}